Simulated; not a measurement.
{"material": "Cd₀.₂₅Mg₀.₇₅S₀.₈₇₅Se₀.₁₂₅/Ge on Ge(110)", "family": "junctions between semiconductors of different families", "design": {"substrate": "Ge", "face": "110", "first": "Cd0.25Mg0.75S0.875Se0.125", "second": "Ge"}, "junction": "Cd₀.₂₅Mg₀.₇₅S₀.₈₇₅Se₀.₁₂₅/Ge on Ge(110)", "substrate": "Ge", "face": "110", "method": "VASP. Each layer is strained to the substrate's lattice and relaxed in r²SCAN+rVV10. Its band edges are HSE06's, plus the shift that spin–orbit coupling gives the valence edge in r²SCAN. A superlattice of the two, relaxed in r²SCAN, lines them up. An alloy's conduction edge is the centre of its lowest unfolded valley. Its valence edge comes from the centre of its cell's three top levels, split again by the standard three-band formula, with its parents' calculated splitting under this strain and the cell's own strength of spin–orbit coupling.", "check_against_measurements": {"summary": "Against 14 measured junctions between families, the barrier for holes missed by 0.38 eV on average and by up to 0.75. Ten have germanium or its tin alloy as one side, six of them from one laboratory, and all ten steps came out too large in size. Only two join a III–V to a II–VI, and both came out about 0.2 eV too small. The other two, with silicon and copper chloride, came out 0.6 eV too small, and silicon-rich layers were left out of these rules after that was seen. Ten were measured on (001), where the offset depends on the interface's make-up, and all were calculated on (110). Barriers for electrons missed by 0.34 on average, their changes were no better than predicting none, and the gaps weren't scored.", "properties": {"barrier for holes": {"bar": "missed, with values 0.38 eV off on average against a bar of 0.34, though its error in a change is 0.17 where predicting no change has 0.49", "least_change_taken_as_resolved": "0.65 eV"}}, "failed": {"barrier for electrons": "an error in a change of 0.34 eV, against a bar of 0.17 and 0.33 for predicting no change"}}, "limits": "The atoms are at rest and the interfaces abrupt. Each layer is taken as coherent and uniform, whether or not it could be grown so. This method's gaps are mostly too small, by up to about 0.3 eV in cubic III–V compounds, 0.5 in cubic II–VI ones and 0.9 in ZnO, so it can close a narrow gap that is really open. Real interfaces between families mix and dope each other, which is left out. Against the centre of the top levels in cells of 256 atoms, in r²SCAN without spin–orbit coupling, an alloy's valence edge was mostly within 0.04 eV, but up to 0.12 too low in alloys of very unlike anions, whose highest, partly localised level lay up to 0.18 above it. The small cell also mixes the valleys, so the conduction edge can lie 0.3 eV above the cell's lowest level, and is then uncertain by about 0.1.", "definition": "A barrier is the step in energy that a carrier meets in passing from the first layer into the second, as the mean of the superlattice's two interfaces. For electrons it is the second layer's conduction edge less the first's, and for holes the first layer's valence edge less the second's.", "barriers_eV": {"HSE06": {"electrons": -0.246, "holes": -2.49}, "HSE06 with spin–orbit coupling": {"electrons": -0.246, "holes": -2.562}}, "alignment_as_calculated": "of type I, with both carriers in the second layer, though its smaller barrier is near enough to zero for the method's error to change the type", "first_layer": {"material": "Cd0.25Mg0.75S0.875Se0.125", "cell": "one special quasirandom structure of 32 atoms", "unstrained_a_by_Vegards_law_A": 5.736, "mean_strain_in_plane_percent": -1.5, "strain_along_growth_axis_percent": 1.38, "mean_tensile_stress_in_plane_GPa": -1.4, "mean_bond_lengths_A": {"Cd–S": 2.528, "Cd–Se": 2.61, "Mg–S": 2.439, "Mg–Se": 2.525}, "band_gap_eV": {"HSE06": 3.547, "HSE06 with spin–orbit coupling": 3.524}, "HSE06_valleys_above_conduction_edge_eV": {"Γ": [0.0], "X": [0.92, 0.92, 0.85], "Δ": [1.1, 1.1, 1.03], "L": [1.81, 1.82, 1.65, 1.67]}, "splitting_of_top_two_valence_bands_from_its_parents_under_this_strain_eV": 0.075, "small_cells_own_highest_level_above_the_valence_edge_eV": -0.016, "structure_before_relaxing": {"cell_A": [[7.99, 0.0, 0.0], [0.0, 11.3, 0.0], [0.0, 0.0, 8.186]], "symbols": ["Cd", "S", "Mg", "S", "Mg", "S", "Mg", "S", "Cd", "Se", "Mg", "S", "Mg", "S", "Mg", "S", "Mg", "S", "Mg", "S", "Mg", "S", "Cd", "Se", "Cd", "S", "Mg", "S", "Mg", "S", "Mg", "S"], "positions_A": [[0.0, 0.0, 1.023], [0.0, 1.412, 3.07], [1.998, 2.825, 3.07], [1.998, 4.238, 1.023], [0.0, 0.0, 5.116], [0.0, 1.412, 7.163], [1.998, 2.825, 7.163], [1.998, 4.238, 5.116], [0.0, 5.65, 1.023], [0.0, 7.062, 3.07], [1.998, 8.475, 3.07], [1.998, 9.888, 1.023], [0.0, 5.65, 5.116], [0.0, 7.062, 7.163], [1.998, 8.475, 7.163], [1.998, 9.888, 5.116], [3.995, 0.0, 1.023], [3.995, 1.412, 3.07], [5.993, 2.825, 3.07], [5.993, 4.238, 1.023], [3.995, 0.0, 5.116], [3.995, 1.412, 7.163], [5.993, 2.825, 7.163], [5.993, 4.238, 5.116], [3.995, 5.65, 1.023], [3.995, 7.062, 3.07], [5.993, 8.475, 3.07], [5.993, 9.888, 1.023], [3.995, 5.65, 5.116], [3.995, 7.062, 7.163], [5.993, 8.475, 7.163], [5.993, 9.888, 5.116]]}, "structure_after_relaxing": {"cell_A": [[7.99, 0.0, 0.0], [0.0, 11.3, 0.0], [0.0, 0.0, 8.224]], "symbols": ["Cd", "S", "Mg", "S", "Mg", "S", "Mg", "S", "Cd", "Se", "Mg", "S", "Mg", "S", "Mg", "S", "Mg", "S", "Mg", "S", "Mg", "S", "Cd", "Se", "Cd", "S", "Mg", "S", "Mg", "S", "Mg", "S"], "positions_A": [[0.018, -0.006, 1.04], [0.02, 1.398, 3.151], [2.006, 2.821, 3.132], [2.009, 4.084, 1.032], [0.0, -0.028, 5.139], [0.071, 1.359, 7.135], [2.013, 2.818, 7.171], [2.015, 4.22, 5.158], [0.018, 5.638, 0.983], [0.016, 7.133, 3.126], [2.061, 8.603, 3.089], [2.079, 9.835, 1.007], [0.061, 5.675, 5.197], [0.007, 7.12, 7.152], [2.002, 8.514, 7.185], [2.012, 9.898, 5.153], [3.994, 0.024, 1.027], [3.979, 1.36, 3.083], [5.991, 2.74, 3.028], [5.971, 4.156, 1.068], [3.994, 0.022, 5.139], [3.916, 1.315, 7.194], [5.972, 2.766, 7.197], [5.974, 4.258, 5.059], [3.964, 5.698, 1.04], [3.977, 7.124, 3.137], [5.928, 8.566, 3.1], [5.928, 9.847, 1.018], [3.933, 5.734, 5.139], [3.988, 7.104, 7.152], [5.989, 8.504, 7.193], [5.976, 9.899, 5.16]]}}, "second_layer": {"material": "Ge", "cell": "four atoms", "unstrained_a_by_Vegards_law_A": 5.65, "mean_strain_in_plane_percent": 0.0, "strain_along_growth_axis_percent": -0.0, "mean_tensile_stress_in_plane_GPa": -0.1, "mean_bond_lengths_A": {"Ge–Ge": 2.447}, "band_gap_eV": {"HSE06": 0.812, "HSE06 with spin–orbit coupling": 0.716}, "HSE06_valleys_above_conduction_edge_eV": {"L": [-0.0, -0.0, 0.0, 0.0], "Γ": [0.09], "Δ": [0.24, 0.24, 0.24], "X": [0.44, 0.44, 0.44]}, "r2SCAN_splitting_of_top_two_valence_bands_eV": 0.0, "structure_before_relaxing": {"cell_A": [[3.995, 0.0, 0.0], [0.0, 5.65, 0.0], [0.0, 0.0, 3.995]], "symbols": ["Ge", "Ge", "Ge", "Ge"], "positions_A": [[0.0, 0.0, 0.999], [0.0, 1.412, 2.996], [1.998, 2.825, 2.996], [1.998, 4.238, 0.999]]}, "structure_after_relaxing": {"cell_A": [[3.995, 0.0, 0.0], [0.0, 5.65, 0.0], [0.0, 0.0, 3.995]], "symbols": ["Ge", "Ge", "Ge", "Ge"], "positions_A": [[0.0, 0.0, 0.999], [0.0, 1.412, 2.996], [1.998, 2.825, 2.996], [1.998, 4.238, 0.999]]}}, "superlattice_before_relaxing": {"cell_A": [[7.99, 0.0, 0.0], [0.0, 11.3, 0.0], [0.0, 0.0, 32.428]], "symbols": ["Cd", "S", "Mg", "S", "Mg", "S", "Mg", "S", "Cd", "Se", "Mg", "S", "Mg", "S", "Mg", "S", "Mg", "S", "Mg", "S", "Mg", "S", "Cd", "Se", "Cd", "S", "Mg", "S", "Mg", "S", "Mg", "S", "Cd", "S", "Mg", "S", "Mg", "S", "Mg", "S", "Cd", "Se", "Mg", "S", "Mg", "S", "Mg", "S", "Mg", "S", "Mg", "S", "Mg", "S", "Cd", "Se", "Cd", "S", "Mg", "S", "Mg", "S", "Mg", "S", "Ge", "Ge", "Ge", "Ge", "Ge", "Ge", "Ge", "Ge", "Ge", "Ge", "Ge", "Ge", "Ge", "Ge", "Ge", "Ge", "Ge", "Ge", "Ge", "Ge", "Ge", "Ge", "Ge", "Ge", "Ge", "Ge", "Ge", "Ge", "Ge", "Ge", "Ge", "Ge", "Ge", "Ge", "Ge", "Ge", "Ge", "Ge", "Ge", "Ge", "Ge", "Ge", "Ge", "Ge", "Ge", "Ge", "Ge", "Ge", "Ge", "Ge", "Ge", "Ge", "Ge", "Ge", "Ge", "Ge", "Ge", "Ge", "Ge", "Ge", "Ge", "Ge", "Ge", "Ge"], "positions_A": [[0.018, 11.294, 1.04], [0.02, 1.398, 3.151], [2.006, 2.821, 3.132], [2.009, 4.084, 1.032], [0.0, 11.272, 5.139], [0.071, 1.359, 7.135], [2.013, 2.818, 7.171], [2.015, 4.22, 5.158], [0.018, 5.638, 0.983], [0.016, 7.133, 3.126], [2.061, 8.603, 3.089], [2.079, 9.835, 1.007], [0.061, 5.675, 5.197], [0.007, 7.12, 7.152], [2.002, 8.514, 7.185], [2.012, 9.898, 5.153], [3.994, 0.024, 1.027], [3.979, 1.36, 3.083], [5.991, 2.74, 3.028], [5.971, 4.156, 1.068], [3.994, 0.022, 5.139], [3.916, 1.315, 7.194], [5.972, 2.766, 7.197], [5.974, 4.258, 5.059], [3.964, 5.698, 1.04], [3.977, 7.124, 3.137], [5.928, 8.566, 3.1], [5.928, 9.847, 1.018], [3.933, 5.734, 5.139], [3.988, 7.104, 7.152], [5.989, 8.504, 7.193], [5.976, 9.899, 5.16], [0.018, 11.294, 9.264], [0.02, 1.398, 11.375], [2.006, 2.821, 11.356], [2.009, 4.084, 9.256], [0.0, 11.272, 13.363], [0.071, 1.359, 15.359], [2.013, 2.818, 15.395], [2.015, 4.22, 13.382], [0.018, 5.638, 9.207], [0.016, 7.133, 11.35], [2.061, 8.603, 11.313], [2.079, 9.835, 9.231], [0.061, 5.675, 13.421], [0.007, 7.12, 15.376], [2.002, 8.514, 15.409], [2.012, 9.898, 13.377], [3.994, 0.024, 9.251], [3.979, 1.36, 11.307], [5.991, 2.74, 11.252], [5.971, 4.156, 9.291], [3.994, 0.022, 13.363], [3.916, 1.315, 15.418], [5.972, 2.766, 15.42], [5.974, 4.258, 13.283], [3.964, 5.698, 9.264], [3.977, 7.124, 11.361], [5.928, 8.566, 11.323], [5.928, 9.847, 9.242], [3.933, 5.734, 13.363], [3.988, 7.104, 15.375], [5.989, 8.504, 15.417], [5.976, 9.899, 13.384], [7.99, 0.0, 17.447], [7.99, 1.412, 19.444], [1.998, 2.825, 19.444], [1.998, 4.238, 17.447], [7.99, 0.0, 21.442], [7.99, 1.412, 23.439], [1.998, 2.825, 23.439], [1.998, 4.238, 21.442], [7.99, 0.0, 25.437], [7.99, 1.412, 27.434], [1.998, 2.825, 27.434], [1.998, 4.238, 25.437], [7.99, 0.0, 29.432], [7.99, 1.412, 31.43], [1.998, 2.825, 31.43], [1.998, 4.238, 29.432], [7.99, 5.65, 17.447], [7.99, 7.062, 19.444], [1.998, 8.475, 19.444], [1.998, 9.888, 17.447], [7.99, 5.65, 21.442], [7.99, 7.062, 23.439], [1.998, 8.475, 23.439], [1.998, 9.888, 21.442], [7.99, 5.65, 25.437], [7.99, 7.062, 27.434], [1.998, 8.475, 27.434], [1.998, 9.888, 25.437], [7.99, 5.65, 29.432], [7.99, 7.062, 31.43], [1.998, 8.475, 31.43], [1.998, 9.888, 29.432], [3.995, 0.0, 17.447], [3.995, 1.412, 19.444], [5.993, 2.825, 19.444], [5.993, 4.238, 17.447], [3.995, 0.0, 21.442], [3.995, 1.412, 23.439], [5.993, 2.825, 23.439], [5.993, 4.238, 21.442], [3.995, 0.0, 25.437], [3.995, 1.412, 27.434], [5.993, 2.825, 27.434], [5.993, 4.238, 25.437], [3.995, 0.0, 29.432], [3.995, 1.412, 31.43], [5.993, 2.825, 31.43], [5.993, 4.238, 29.432], [3.995, 5.65, 17.447], [3.995, 7.062, 19.444], [5.993, 8.475, 19.444], [5.993, 9.888, 17.447], [3.995, 5.65, 21.442], [3.995, 7.062, 23.439], [5.993, 8.475, 23.439], [5.993, 9.888, 21.442], [3.995, 5.65, 25.437], [3.995, 7.062, 27.434], [5.993, 8.475, 27.434], [5.993, 9.888, 25.437], [3.995, 5.65, 29.432], [3.995, 7.062, 31.43], [5.993, 8.475, 31.43], [5.993, 9.888, 29.432]]}, "superlattice_after_relaxing": {"cell_A": [[7.99, 0.0, 0.0], [0.0, 11.3, 0.0], [0.0, 0.0, 32.428]], "symbols": ["Cd", "S", "Mg", "S", "Mg", "S", "Mg", "S", "Cd", "Se", "Mg", "S", "Mg", "S", "Mg", "S", "Mg", "S", "Mg", "S", "Mg", "S", "Cd", "Se", "Cd", "S", "Mg", "S", "Mg", "S", "Mg", "S", "Cd", "S", "Mg", "S", "Mg", "S", "Mg", "S", "Cd", "Se", "Mg", "S", "Mg", "S", "Mg", "S", "Mg", "S", "Mg", "S", "Mg", "S", "Cd", "Se", "Cd", "S", "Mg", "S", "Mg", "S", "Mg", "S", "Ge", "Ge", "Ge", "Ge", "Ge", "Ge", "Ge", "Ge", "Ge", "Ge", "Ge", "Ge", "Ge", "Ge", "Ge", "Ge", "Ge", "Ge", "Ge", "Ge", "Ge", "Ge", "Ge", "Ge", "Ge", "Ge", "Ge", "Ge", "Ge", "Ge", "Ge", "Ge", "Ge", "Ge", "Ge", "Ge", "Ge", "Ge", "Ge", "Ge", "Ge", "Ge", "Ge", "Ge", "Ge", "Ge", "Ge", "Ge", "Ge", "Ge", "Ge", "Ge", "Ge", "Ge", "Ge", "Ge", "Ge", "Ge", "Ge", "Ge", "Ge", "Ge", "Ge", "Ge"], "positions_A": [[0.0, 11.285, 0.979], [0.017, 1.177, 3.243], [2.003, 2.566, 3.137], [2.011, 3.945, 1.071], [0.006, 11.029, 5.183], [0.072, 1.113, 7.174], [2.014, 2.564, 7.173], [2.018, 3.962, 5.166], [0.006, 5.553, 0.943], [0.012, 6.879, 3.223], [2.049, 8.326, 3.105], [2.033, 9.683, 1.031], [0.074, 5.409, 5.262], [0.009, 6.878, 7.193], [2.006, 8.27, 7.171], [2.008, 9.653, 5.152], [3.992, -0.152, 1.104], [3.979, 1.127, 3.175], [5.989, 2.488, 3.013], [5.979, 3.953, 1.028], [3.988, -0.244, 5.193], [3.917, 1.066, 7.229], [5.972, 2.525, 7.164], [5.969, 4.027, 5.034], [3.988, 5.612, 1.015], [3.979, 6.897, 3.229], [5.937, 8.3, 3.137], [5.954, 9.674, 1.059], [3.915, 5.48, 5.188], [3.986, 6.86, 7.184], [5.984, 8.254, 7.17], [5.981, 9.667, 5.167], [0.015, 11.037, 9.295], [0.019, 1.157, 11.399], [2.013, 2.554, 11.285], [2.013, 3.855, 9.234], [-0.002, 11.046, 13.39], [0.042, 1.172, 15.414], [2.003, 2.643, 15.341], [2.016, 3.958, 13.287], [0.016, 5.406, 9.257], [0.016, 6.889, 11.417], [2.065, 8.337, 11.294], [2.073, 9.574, 9.226], [0.065, 5.377, 13.452], [0.009, 6.885, 15.42], [2.0, 8.343, 15.343], [2.012, 9.686, 13.313], [3.986, -0.247, 9.266], [3.979, 1.1, 11.311], [5.982, 2.478, 11.223], [5.979, 3.905, 9.276], [4.002, -0.222, 13.376], [3.958, 1.173, 15.416], [5.992, 2.746, 15.543], [5.973, 4.003, 13.223], [3.98, 5.453, 9.297], [3.981, 6.877, 11.404], [5.927, 8.313, 11.287], [5.925, 9.589, 9.222], [3.928, 5.447, 13.375], [3.985, 6.886, 15.401], [5.99, 8.319, 15.325], [5.982, 9.678, 13.301], [7.998, 0.077, 17.525], [7.995, 1.683, 19.395], [1.999, 3.103, 19.433], [1.994, 4.336, 17.323], [7.989, 0.256, 21.4], [7.99, 1.666, 23.405], [1.998, 3.078, 23.448], [1.998, 4.486, 21.447], [7.991, 0.255, 25.403], [7.99, 1.665, 27.397], [1.996, 3.08, 27.463], [1.997, 4.49, 25.452], [7.991, 0.261, 29.389], [7.987, 1.582, 31.422], [2.03, 2.922, 31.37], [1.999, 4.506, 29.475], [8.022, 5.777, 17.54], [7.994, 7.348, 19.428], [1.999, 8.754, 19.462], [1.996, 9.974, 17.361], [7.989, 5.897, 21.411], [7.99, 7.319, 23.407], [1.998, 8.732, 23.452], [1.998, 10.147, 21.459], [7.99, 5.903, 25.402], [7.991, 7.31, 27.396], [1.996, 8.723, 27.453], [1.998, 10.142, 25.453], [7.99, 5.919, 29.396], [7.989, 7.224, 31.445], [2.005, 8.604, 31.351], [2.004, 10.163, 29.446], [3.988, 0.071, 17.526], [3.99, 1.68, 19.395], [5.992, 3.088, 19.479], [5.995, 4.426, 17.452], [3.996, 0.256, 21.403], [3.996, 1.665, 23.411], [5.992, 3.077, 23.465], [5.992, 4.485, 21.473], [3.994, 0.255, 25.412], [3.995, 1.668, 27.408], [5.993, 3.079, 27.461], [5.993, 4.492, 25.458], [3.994, 0.28, 29.412], [4.0, 1.492, 31.52], [5.961, 2.927, 31.346], [5.991, 4.509, 29.463], [3.963, 5.772, 17.527], [3.992, 7.345, 19.419], [5.992, 8.754, 19.432], [5.995, 9.987, 17.327], [3.996, 5.898, 21.407], [3.995, 7.318, 23.406], [5.992, 8.733, 23.445], [5.992, 10.14, 21.443], [3.995, 5.903, 25.404], [3.995, 7.315, 27.396], [5.994, 8.723, 27.455], [5.993, 10.142, 25.451], [3.995, 5.916, 29.389], [3.995, 7.207, 31.446], [5.984, 8.609, 31.366], [5.986, 10.164, 29.452]]}, "run_times": ["r²SCAN+rVV10 relaxation of a strained layer in VASP, 2 runs (4 to 32 atoms): 65 to 4,220 s each on 16 vCPUs (AMD EPYC, Intel Xeon).", "r²SCAN and HSE06 levels of a strained layer in VASP, 2 runs (4 to 32 atoms): 246 to 1,182 s each on 16 vCPUs (AMD EPYC, Intel Xeon).", "r²SCAN levels of a strained layer, without and with spin–orbit coupling, in VASP, 2 runs (4 to 32 atoms): 62 to 660 s each on 16 vCPUs (AMD EPYC, Intel Xeon).", "r²SCAN relaxation of the superlattice in VASP (128 atoms): 3,085 s on 60 vCPUs (Intel Xeon)."]}